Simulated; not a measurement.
{"formula": "BaGd2ZnO5", "space_group": "Pnma", "property": "altermagnetism and spin splitting", "method": {"name": "r²SCAN", "program": "dft", "known_error": "Its classing of a given order agreed with a second analysis for all 137 antiferromagnets in our tests, so it is as sure as the calculated order and structure."}, "notes": ["These values belong to the calculated collinear order, which may well not be the real one, and another order would have others.", "The remaining notes are on the crystal's structure and ground state.", "The gap in r²SCAN is typically 20 to 30% too narrow, by our tests.", "r²SCAN can choose the wrong magnetic order, or give one to a crystal that really has none."], "caution": "Some of these results are doubtful; see the notes after them.", "structure": {"cell": {"a": 12.468, "b": 5.768, "c": 7.15}, "sites": [["Ba", "4c", 0.0998, 0.25, 0.0764], ["Gd", "4c", 0.2075, 0.25, 0.6189], ["Gd", "4c", 0.4254, 0.25, 0.8987], ["Zn", "4c", 0.3498, 0.25, 0.3087], ["O", "4c", 0.4006, 0.25, 0.5699], ["O", "8d", 0.0654, 0.5049, 0.668], ["O", "8d", 0.2248, 0.0035, 0.3551]], "relaxed_in": "r²SCAN", "starting_structure": "a measured one from the Crystallography Open Database"}, "values": {"is_altermagnet": false, "largest_spin_moment_within_a_sphere_μB": 6.87, "best_other_order_less_best_altermagnet_meV_per_magnetic_atom": -0.3}, "ground_state": {"method": "r²SCAN", "program": "dft", "energy_above_hull_meV_per_atom": 0, "magnetic_order": "antiferromagnetic", "kind_of_order_is_decided_in_this_method": false}, "notes_on_the_results": {"notes": ["In the calculated order, spins are opposed in all of the Gd1–Gd2 pairs at 3.37 Å and in none at 3.52 Å. An element's sites are numbered as they come in the structure. The real crystal's pattern can be another.", "It isn't an altermagnet, since an inversion takes one spin's atoms to the other's, which makes the two spins' bands the same at every k-point. Of the orders that were searched, the best altermagnet lies within 0.5 meV per Gd of it, which is too close to rank. That compares the best order of each sort on the structure and k-points of the search's rougher runs, and so leaves out what each gains by relaxing.", "The remaining notes are on the crystal's structure and ground state.", "The magnetic order is undecided, since the lowest states are too close to rank with confidence."]}}